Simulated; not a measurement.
{"property": "formation energy and charge levels of a defect in a 2D semiconductor or insulator", "host": "monolayer PtSe₂ (1T)", "formula": "PtSe2", "defect": "Zr on a site of Se", "symbol": "Zr_Se", "series": ["Atoms on a site of Se, in monolayer PtSe₂, with what is put in changing", "Monolayers with Zr on the site of an anion, with the host changing"], "method": "Plane-wave PAW DFT in our DFT code, on a free-standing monolayer that repeats only in its plane, with no symmetry and no vibrations. r²SCAN+rVV10 made 73 rough relaxations in a cell of 36 sites at one k-point, from different sites, remade bonds, random moves and net spins, and from the lowest neutral shapes among 120 relaxations in a learned potential. The search had no starts from the learned potential PET-MAD. In 3,051 other cases its starts gave a neutral form over 0.1 eV (4% of a typical gap) below the other first starts' in 1.0%, and such a form of another defect in 2.4%. That test covered only neutral states. r²SCAN+rVV10 relaxed the lowest few at each charge in the main cell of 75 sites at Γ, and HSE06, which has no dispersion here, relaxed the lowest few of those, and each charge's shape at the next. r²SCAN+rVV10 also tried HSE06's lowest. rev-vdW-DF2 relaxed only r²SCAN+rVV10's lowest, or failing that HSE06's. Each of these three functionals has its own lattice, which is held. Forces were brought under 0.025 eV/Å. The charges from −2 to +2 were tried. The screened hybrid is a single point on HSE06's structure. It is r²SCAN with a share of exact exchange that follows the sheet's calculated screening, from 6% at short range to 100% at long range. Spin–orbit coupling is only in the values that name it, which are single points with any moment along the normal. Each listed charge's lowest state in the main cell was tested by our DFT code's search for lower electronic states. A charged cell is corrected to a lone defect by our own form of the dielectric-slab correction (after Komsa and others, Phys. Rev. X 4, 031044), with r²SCAN+rVV10's static polarisabilities and the far atoms' potentials.", "lab_check_and_known_error": "This kind missed its lab check for levels, sites and ionisation energies, and passed it for the type of doping. The levels were measured by tunnelling in Mo and W dichalcogenides on substrates, while these sheets are free, and are themselves uncertain by 0.1 to 0.35 eV. With spin–orbit shifts added, HSE06's one-electron levels missed 21 measured depths by 0.30 eV on average (14% of the gap, against a mark of 10%), mostly by being shallower, and ordered 87% of clearly different pairs rightly. Its charge transition levels missed 12 by 0.29 eV (15%), the screened hybrid's by 0.27 (14%), and both ordered only 55% rightly. HSE06 had the measured type of doping in 24 of 26 cases, and the site, shape or spin in 10 of 14, some of them measured on thicker crystals, and two hosts' ionisation energies missed by 3% on average. Before doubtful measurements were set aside those were 25 of 29, 10 of 15 and, for three hosts, 6%. No formation energy was checked against a measurement. In r²SCAN+rVV10, and mostly in Mo and W dichalcogenides, a cell about twice as large moved formation energies and levels by 0.02 eV on average (under 1% of the mean energy or gap), though a shallow carrier's can move by 0.2. In that functional VASP repeated 49 formation energies to 0.02 eV on average (0.7% of their mean size), and 99 levels to under 0.01 eV (0.3% of the gap). In 59 cases from across this kind, a search with three times the starts found an HSE06 state that was over 0.1 eV lower (4% of a typical gap) at 10 of 195 charges, by up to 0.85 eV, though at none in a Mo or W dichalcogenide.", "definitions": "A defect counts as named while its guests stay near their sites and no other atom leaves its own by most of a bond. Other defects of the same atoms, such as swaps, weren't searched in full. Charge transition levels are thermodynamic, between the lowest shapes and spins found at each charge, and include the weakly screened energy of charging a sheet in vacuum. Of the band gaps, only the screened hybrid's and G₀W₀'s have that energy too, so a level just beyond another method's edge (a negative depth) can be inside a free sheet's gap. The screened hybrid's depths can be a few tenths of an eV too large, as its gap is mostly wider than G₀W₀'s and lacks spin–orbit coupling. A substrate or a dielectric would narrow the gap, and make donors and acceptors shallower. A carrier spreads over the cell if its mean weight on the outer half of the atoms is over 60% of that on all. A charge that is only such a carrier isn't counted, and a method that doesn't hold a charge has no value for its levels. A defect that is positive at mid-gap acts as a donor, and one that is negative as an acceptor, while a neutral one may still be a deep trap. There two charges are given where a level lies within 0.1 eV, and a neutral defect's spread carrier counts as given up. The screening length is 2π times the in-plane polarisability. One-electron levels are Kohn–Sham eigenvalues above that method's valence band, aligned by the far atoms with no charge correction. They're among the ten bands on either side of the last filled one, less those that spread over the cell. Without spin or spin–orbit coupling each holds two electrons. HSE06's solid reservoirs have r²SCAN+rVV10's cells, which are scaled to its own minimum unless they hold layers, chains or molecules. In a limit that is rich in one of the host's elements, the monolayer sets the other's, and no further compound is considered. A method in which the monolayer is unstable against its elements has no such limits. Heights count from the bent sheet, and nearest atoms are in Å from the defect's middle, with z along the normal. Moments are Hirshfeld's. A small v is a vacancy.", "notes": ["HSE06 suits metals poorly, so its formation energies that rest on metallic Pt are less sure, though the levels don't rest on that. In HSE06, r²SCAN+rVV10 and rev-vdW-DF2 that metal has a cohesion of about 4.9, 6.1 and 5.9 eV an atom.", "In HSE06 and r²SCAN+rVV10 neutral Zr_Se is metastable, since the same atoms are lower as another defect, which is described at the end. No barrier between them was calculated, and no other neutral value is of that form.", "At the charge +2, HSE06 didn't hold a further hole at the defect.", "In HSE06 the level to the charge -2 lies well inside the conduction band, and isn't listed."], "host_values": {"lattice_constants_Å": {"HSE06": [3.692], "r²SCAN+rVV10": [3.684], "rev-vdW-DF2": [3.719]}, "bonds_in_HSE06_Å": {"Pt–Se": [2.5]}, "band_gap_eV": {"HSE06": 1.98, "screened hybrid": 2.47, "r²SCAN+rVV10": 1.57, "rev-vdW-DF2": 1.3, "r²SCAN+rVV10 with spin–orbit coupling": 1.4, "G₀W₀ from r²SCAN, on HSE06's structure": 2.35}, "valence_band_from_the_vacuum_eV": {"HSE06": -6.13, "screened hybrid": -6.44, "r²SCAN+rVV10": -5.95, "rev-vdW-DF2": -5.86, "r²SCAN+rVV10 with spin–orbit coupling": -5.75}, "static_screening_length_in_r²SCAN+rVV10_Å": 45.9, "formation_energy_eV_per_formula_unit": {"HSE06": -1.55, "r²SCAN+rVV10": -1.06, "rev-vdW-DF2": -0.88}}, "formation_energy_when_neutral_eV": {"caution": "Some of these results are doubtful; see the notes after them.", "from hcp Zr and solid Se (P3_121)": {"HSE06": 0.38, "r²SCAN+rVV10": 0.39, "rev-vdW-DF2": 0.45}, "on the two limits": "They are lower bounds, since a guest's own compounds with the host's elements may form first, which can raise them by several eV.", "Pt-rich, with Zr from hcp Zr": {"HSE06": -0.4, "r²SCAN+rVV10": -0.14, "rev-vdW-DF2": 0.01}, "Se-rich, with Zr from hcp Zr": {"HSE06": 0.38, "r²SCAN+rVV10": 0.39, "rev-vdW-DF2": 0.45}, "notes_on_the_results": {"caution": ["The defect overlaps its images, so this value depends on the cell's size. In r²SCAN+rVV10 it moves by +0.24 eV from Γ to the zone's boundary. At the charge 0 the same atoms were 1.3 eV lower as another defect, in HSE06, which isn't counted."]}}, "charge_with_the_Fermi_level_at_mid_gap": {"HSE06": "0", "screened hybrid": "0", "r²SCAN+rVV10": "0", "rev-vdW-DF2": "0"}, "charges_stable_within_the_gap": {"HSE06": [0, -1], "screened hybrid": [1, 0, -1]}, "charge_transition_levels": [{"transition": "(+1/0)", "caution": "Some of these results are doubtful; see the notes after them.", "from_the_vacuum_eV": {"HSE06": -6.25, "screened hybrid": -6.22, "r²SCAN+rVV10": -6.14, "rev-vdW-DF2": -6.08}, "above_the_valence_band_eV": {"HSE06": -0.11, "screened hybrid": 0.22, "r²SCAN+rVV10": -0.19, "rev-vdW-DF2": -0.22}, "below_the_conduction_band_eV": {"HSE06": 2.09, "screened hybrid": 2.25, "r²SCAN+rVV10": 1.77, "rev-vdW-DF2": 1.52}, "notes_on_the_results": {"caution": ["At the charge 0 the same atoms were 1.3 eV lower as another defect, in HSE06, which isn't counted."]}}, {"transition": "(0/-1)", "caution": "Some of these results are doubtful; see the notes after them.", "from_the_vacuum_eV": {"HSE06": -4.61, "screened hybrid": -4.61, "r²SCAN+rVV10": -4.49, "rev-vdW-DF2": -4.56, "r²SCAN+rVV10 with spin–orbit coupling": -4.44}, "above_the_valence_band_eV": {"HSE06": 1.52, "screened hybrid": 1.83, "r²SCAN+rVV10": 1.46, "rev-vdW-DF2": 1.3, "r²SCAN+rVV10 with spin–orbit coupling": 1.31}, "below_the_conduction_band_eV": {"HSE06": 0.46, "screened hybrid": 0.64, "r²SCAN+rVV10": 0.11, "rev-vdW-DF2": 0.0, "r²SCAN+rVV10 with spin–orbit coupling": 0.09}, "notes_on_the_results": {"caution": ["At the charge 0 the same atoms were 1.3 eV lower as another defect, in HSE06, which isn't counted."]}}], "agreement_of_the_methods": "HSE06, r²SCAN+rVV10 and rev-vdW-DF2 agree on the sign of the formation energy from the elements, and span 0.07 eV, or 16% of the largest. HSE06, screened hybrid, r²SCAN+rVV10 and rev-vdW-DF2 agree on its charge at mid-gap. From the vacuum, the 4 functionals' (+1/0) levels span 0.17 eV, or 9% of HSE06's gap. From the vacuum, the 4 functionals' (0/-1) levels span 0.12 eV, or 6% of HSE06's gap.", "states": [{"charge": 1, "method": "HSE06", "net_spin_μB": 1, "structure": "One Zr lies 0.15 Å inwards from a site of Se, with 3 Pt at 2.49 (×2) and 2.52 Å and 3 Se at 3.21 (×2) and 3.24 Å.", "largest_moments_μB": ["Se 0.40", "Zr 0.10", "Pt 0.07", "Se 0.05", "Se 0.05"], "Bader_charges_e": ["Zr +1.86"], "one_electron_levels_in_the_gap_eV": {"HSE06": ["1.83: up, empty, 40% on Se, 34% on Zr, 25% on Pt", "0.02: down, filled, 76% on Se, 18% on Pt, 6% on Zr", "0.39: down, empty, 70% on Se, 21% on Pt, 9% on Zr", "1.86: down, empty, 41% on Se, 33% on Zr, 26% on Pt"]}, "charge_correction_eV": 0.81, "nearest_atoms": ["Zr 0.00 0.00 1.14", "Pt 1.87 1.11 -0.06", "Pt -0.03 -2.18 -0.06", "Pt -1.97 1.14 0.06", "Se -0.09 2.13 -1.26", "Se -1.89 -0.99 -1.26", "Se 1.81 -1.05 -1.33", "Se 1.81 -3.19 1.27", "Se 3.67 0.02 1.27", "Se 1.83 3.20 1.31", "Se -1.85 -3.18 1.31", "Se -1.90 3.25 1.36", "Se -3.76 0.02 1.36"]}, {"charge": 0, "method": "HSE06", "net_spin_μB": 0, "structure": "One Zr lies 0.14 Å inwards from a site of Se, with 3 Pt at 2.50 Å and 3 Se at 3.25 Å.", "Bader_charges_e": ["Zr +1.81"], "one_electron_levels_in_the_gap_eV": {"HSE06": ["0.04: filled, 74% on Se, 20% on Pt, 6% on Zr", "1.90: empty, 47% on Se, 29% on Pt, 24% on Zr"], "r²SCAN+rVV10 with spin–orbit coupling": ["1.33 (×2): empty"]}, "nearest_atoms": ["Zr 0.00 0.00 1.10", "Pt 0.00 -2.19 -0.11", "Pt -1.90 1.10 -0.11", "Pt 1.90 1.10 -0.11", "Se 1.84 -1.06 -1.36", "Se -1.84 -1.06 -1.36", "Se 0.00 2.13 -1.36", "Se 1.83 -3.19 1.26", "Se 3.68 0.01 1.26", "Se 1.85 3.18 1.25", "Se -1.83 -3.19 1.26", "Se -3.68 0.01 1.26", "Se -1.85 3.18 1.25"], "next_states_found": [{"higher_by_eV": {"HSE06": 0.43}, "net_spin_μB": 2, "structure": "One Pt lies 1.47 Å along the normal and 0.77 Å sideways from a site of Pt, with 3 Se at 2.38 (×2) and 2.63 Å and 1 Zr at 2.50 Å. From it, that site's other neighbours are 2 Se at 4.17 Å. One Zr lies 1.20 Å sideways from a site of Pt, with 3 Pt at 2.50, 2.69 and 2.81 Å and 4 Se at 2.58, 2.60, 3.23 and 3.33 Å. A site of Se is empty, and around it Pt–Pt is 3.79 Å, against 3.69 Å in the perfect sheet. Those two sites are 2.50 Å apart. The sheet bends by 0.3 Å across the cell."}]}, {"charge": -1, "method": "HSE06", "net_spin_μB": 1, "structure": "One Pt lies 1.42 Å along the normal and 0.74 Å sideways from a site of Pt, with 3 Se at 2.38 (×2) and 2.60 Å and 1 Zr at 2.52 Å. From it, that site's other neighbours are 2 Se at 4.05 Å. One Zr lies 1.08 Å inwards and 0.74 Å sideways from a site of Se, with 3 Pt at 2.52 and 2.65 (×2) Å and 4 Se at 2.63 (×2), 3.24 and 3.48 Å. Those two sites are 2.50 Å apart. The sheet bends by 0.3 Å across the cell.", "largest_moments_μB": ["Pt 0.43", "Se 0.35"], "Bader_charges_e": ["Pt -0.38", "Zr +1.98"], "one_electron_levels_in_the_gap_eV": {"HSE06": ["0.25: up, filled, 61% on Se, 36% on Pt", "0.45: up, filled, 72% on Se, 23% on Pt, 5% on Zr", "0.54: up, filled, 68% on Se, 26% on Pt, 6% on Zr", "1.90: up, empty, 55% on Se, 38% on Pt, 7% on Zr", "0.45: down, filled, 72% on Se, 23% on Pt, 5% on Zr", "0.54: down, filled, 68% on Se, 26% on Pt, 6% on Zr", "1.60: down, empty, 50% on Se, 44% on Pt, 5% on Zr", "1.93: down, empty, 56% on Se, 38% on Pt, 6% on Zr"], "r²SCAN+rVV10 with spin–orbit coupling": ["0.16: filled", "0.37 (×2): filled", "0.48 (×2): filled", "0.96: empty", "1.36: empty"]}, "charge_correction_eV": 0.72, "nearest_atoms": ["Pt 0.00 -1.44 1.57", "Zr 0.00 0.69 0.22", "Se 0.00 -2.65 -0.74", "Se 2.34 -1.83 1.73", "Se -2.34 -1.83 1.73", "Se 1.99 0.36 -1.48", "Se -1.99 0.36 -1.48", "Pt -1.91 2.48 -0.18", "Pt 1.91 2.48 -0.18", "Se 0.00 3.50 -1.40", "Pt 1.90 -3.88 0.30", "Pt -1.90 -3.88 0.30", "Se 0.00 -4.97 1.59", "Se -1.86 4.54 1.17", "Se 1.86 4.54 1.16", "Se 3.72 1.50 1.19", "Se -3.72 1.50 1.19", "Pt 3.75 -0.69 0.01", "Pt -3.75 -0.69 0.01"], "next_states_found": [{"higher_by_eV": {"HSE06": 0.5}, "net_spin_μB": 1, "structure": "One Zr lies 0.14 Å inwards from a site of Se, with 3 Pt at 2.52 Å and 3 Se at 3.20 Å."}]}], "lowest_neutral_shapes_of_the_search": [{"method": "r²SCAN+rVV10, roughly, in the small cell", "above_the_lowest_eV": 0.0, "net_spin_μB": 0, "structure": "One Zr lies 0.12 Å inwards from a site of Se, with 3 Pt at 2.50 Å and 3 Se at 3.29 (×2) and 3.31 Å."}, {"method": "r²SCAN+rVV10, roughly, in the small cell", "above_the_lowest_eV": 0.42, "net_spin_μB": 0, "structure": "One Pt lies 1.48 Å along the normal and 0.83 Å sideways from a site of Pt, with 3 Se at 2.38 (×2) and 2.64 Å and 1 Zr at 2.50 Å. From it, that site's other neighbours are 2 Se at 4.17 Å. One Zr lies 0.11 Å along the normal and 1.19 Å sideways from a site of Pt, with 3 Pt at 2.50 and 2.74 (×2) Å and 4 Se at 2.59 (×2), 3.23 and 3.43 Å. A site of Se is empty, and around it Pt–Pt is 3.69 Å, against 3.68 Å in the perfect sheet. Those two sites are 2.50 Å apart. The sheet bends by 0.2 Å across the cell."}], "the_same_neutral_atoms_as_another_defect": {"lower_by_eV": {"HSE06": 1.32, "r²SCAN+rVV10": 1.36}, "method": "HSE06", "net_spin_μB": 0, "structure": "One Pt lies 0.14 Å sideways from a site of Se, with 1 Zr at 2.58 Å and 2 Pt at 2.58 Å. One Zr lies 0.21 Å sideways from a site of Pt, with 5 Pt at 2.58, 3.48, 3.51, 3.66 and 3.72 Å and 5 Se at 2.66 (×2), 2.67, 2.74 and 2.76 Å. Those two sites are 2.49 Å apart."}, "run_times": ["r²SCAN+rVV10 single point in our DFT code (36 atoms): 16 s on 4 vCPUs (AMD EPYC).", "r²SCAN+rVV10 rough relaxations of the search, up to eight in turn, in our DFT code, 15 runs (36 atoms): 63 to 1,683 s each on 4 vCPUs (AMD EPYC 9755).", "relaxations with a learned potential, and not DFT (36 atoms): 7 s on one shared H100.", "r²SCAN+rVV10 single point in our DFT code, 6 runs (75 atoms): 33 to 209 s each on 16 vCPUs (AMD EPYC, AMD EPYC 9755).", "r²SCAN+rVV10 relaxation in our DFT code, 14 runs (75 atoms): 129 to 342 s each on 16 vCPUs (AMD EPYC 9755).", "HSE06 single point in our DFT code (75 atoms): 15 s on one H200.", "HSE06 relaxation in our DFT code, 13 runs (75 atoms): 12 to 26 s each on one H100.", "r²SCAN+rVV10 search for a lower electronic state in our DFT code, 6 runs (75 atoms): 333 to 1,060 s each on 16 vCPUs (AMD EPYC 9755).", "HSE06 search for a lower electronic state in our DFT code, 5 runs (75 atoms): 25 to 80 s each on one H100.", "screened hybrid single point in our DFT code (75 atoms): 23 s on one H200.", "screened hybrid single point with a search for a lower electronic state in our DFT code, 4 runs (75 atoms): 42 to 109 s each on one H100.", "rev-vdW-DF2 single point in our DFT code (75 atoms): 21 s on 16 vCPUs (AMD EPYC).", "rev-vdW-DF2 relaxation with a search for a lower electronic state in our DFT code, 4 runs (75 atoms): 97 to 266 s each on 16 vCPUs (AMD EPYC 9755).", "r²SCAN+rVV10 spin–orbit single point in our DFT code (75 atoms): 12 s on one H100.", "r²SCAN+rVV10 spin–orbit single point with a search for a lower electronic state in our DFT code, 4 runs (75 atoms): 18 to 32 s each on one H100."]}